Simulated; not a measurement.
{"formula": "LaPt3Si", "space_group": "P4mm", "property": "electric field gradients and quadrupole couplings", "method": {"name": "r²SCAN", "program": "dft", "known_error": "These runs use's own PAW data, which differ from the ground state's."}, "notes": ["The gradients are for atoms at rest. Vzz is the tensor's principal value of largest size. A coupling is the size of eQVzz/h, for the isotope's tabulated quadrupole moment Q (Stone, IAEA, INDC(NDS)-0833, 2021). A site's number counts its element's sites in the structure's order.", "Spin–orbit coupling is left out, which can move the gradients at and beside Pt. In our tests it moved some heavy elements' by next to nothing, and Bi's in Bi₂Se₃ by over half."], "caution": "Some of these results are doubtful; see the notes after them.", "structure": {"cell": {"a": 4.137, "c": 5.475}, "sites": [["La", "1a", 0, 0, 0], ["Pt", "1b", 0.5, 0.5, 0.1403], ["Pt", "2c", 0.5, 0, 0.496], ["Si", "1b", 0.5, 0.5, 0.7174]], "relaxed_in": "r²SCAN", "starting_structure": "a calculated one from the Materials Project"}, "values": {"sites": {"La": {"Vzz_1e21_V_per_m2": 1.46, "asymmetry": 0.0, "isotope": "139La", "quadrupole_coupling_size_MHz": 7.26, "highest_NQR_line_MHz": 1.56}, "Pt1": {"Vzz_1e21_V_per_m2": -28.7, "asymmetry": 0.0, "Vzz_axis": "along c (towards a neighbouring Si)"}, "Pt2": {"Vzz_1e21_V_per_m2": -6.01, "asymmetry": 0.51, "Vzz_axis": "at right angles to c"}, "Si": {"Vzz_1e21_V_per_m2": -1.61, "asymmetry": 0.0}}}, "ground_state": {"method": "r²SCAN", "program": "dft", "energy_above_hull_meV_per_atom": 0, "magnetic_order": "none"}, "notes_on_the_results": {"notes": ["By Löwdin's projections in the DFT code, Pt1's d orbitals hold 9.00 electrons, and dxy + dx²−y² − (dxz + dyz)/2 − dz² is +0.09, with z along the axis of Vzz; Pt2's d orbitals hold 9.01 electrons, and dxy + dx²−y² − (dxz + dyz)/2 − dz² is +0.15, with z along the axis of Vzz. These counts move charge from anions to cations, so they compare only between sites with like neighbours, and to about 0.03 electron. A positive imbalance makes Vzz more positive, but uneven p orbitals, which aren't counted, often outweigh it.", "The gradient at Pt1 and Pt2 is what is left of large parts that cancel.", "At La and Si, a coarser mesh of k-points may change the gradient by up to a quarter, or by 0.04 × 10²¹ V/m² where it is small.", "We haven't compared a gradient at Pt1 and Pt2 with measurement, so the known error doesn't cover it."]}, "run_times": {"this_property": ["r²SCAN single point with electric field gradients (5 atoms, 4,000 k-points): 56 s on 4 vCPUs (Intel Xeon).", "r²SCAN single point with electric field gradients on a coarser k-mesh as a check (5 atoms, 1,936 k-points): 34 s on 4 vCPUs (Intel Xeon).", "r²SCAN single point (5 atoms, 864 k-points): 17 s on 4 vCPUs (AMD EPYC).", "Together these used 7.1 vCPU-minutes."]}}